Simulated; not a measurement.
{"formula": "Sr2Pt3AuSn4", "space_group": "P-4m2", "property": "relaxed structure and formation energy", "method": {"name": "r²SCAN", "program": "our DFT code", "known_error": "On alloys and other crystals with few anions or none in our tests, it missed measured formation enthalpies by 0.05 eV per atom and volumes by 1.5% on average. Its competing phases and elements may have used any of our builds. Put on one zero, their energies agreed within 0.13 meV per atom in nine of ten, but about one magnetic run in fifty ended in another state."}, "notes": ["A learned potential took the relaxation's first steps, and DFT finished it. No distortion of lower symmetry was looked for, except any that an order of spins or orbitals brings, so the crystal may be unstable against one.", "The values with spin–orbit coupling rest on a further run, with no atom moved. All the others leave it out. In our tests on six compounds, our DFT code and VASP differed by 0.01 eV per atom on average in the coupling's effect on the formation energy.", "The hull is built from a list of measured and predicted phases of these elements, in the same method. Most of those were relaxed by a learned potential and then loosely by DFT, which in a few left the potential's cell as it was.", "In our tests the cohesive energies of 22 transition metals missed by 0.4 eV per atom on average, and a compound carries its elements' errors in proportion.", "The states at the Fermi level are averaged over about 0.1 eV.", "A label such as Pt1 counts that element's sites, in the structure's order.", "The formation energy is relative to fcc Sr (ferromagnetic in r²SCAN, unlike the real metal; the moments lower that metal by about 8 meV per Sr atom), fcc Pt, fcc Au and grey Sn.", "Our list of phases has no other structure of this formula, so none was compared.", "r²SCAN puts grey tin, the reference for Sn, about 0.1 eV per atom too far below white tin, the metal (against the real difference in Mehl et al., arXiv:2010.07168). So a metal's formation energy can be about 0.1 eV too high for each Sn atom, as our fit to measured intermetallics also finds, with a wide scatter. That changes its energy above the hull only where elemental Sn is a competing phase."], "values": {"formation_energy_eV_per_atom": -0.791, "energy_above_hull_meV_per_atom": 13, "cohesive_energy_eV_per_atom": 4.5, "band_gap_eV": 0.0, "states_at_fermi_level_per_eV_per_atom": 0.4, "unenhanced_sommerfeld_coefficient_mJ_per_K2_per_mol_of_atoms": 0.94, "density_g_per_cm3": 10.08, "volume_Å3_per_atom": 23.59, "magnetic_order": "none", "formation_energy_with_spin_orbit_eV_per_atom": -0.772, "band_gap_with_spin_orbit_eV": 0.0, "states_at_fermi_level_with_spin_orbit_per_eV_per_atom": 0.4, "dimensions_of_bonding": 3, "is_polar": false, "nearest_neighbours_Å": {"Pt–Sn": 2.64, "Au–Sn": 2.72, "Sr–Pt": 3.52}, "neighbours": {"Sr": "6 Pt (2 at 3.52 and 4 at 3.61 Å), 2 Au at 3.52 Å and 8 Sn (4 at 3.55 and 4 at 3.59 Å) [1 more Sn at 3.98 Å]", "Pt1": "4 Sn at 2.72 Å, 4 Au at 3.33 Å and 4 Sr at 3.52 Å", "Pt2": "5 Sn (1 at 2.64 and 4 at 2.69 Å) and 4 Sr at 3.61 Å", "Au": "4 Sn at 2.72 Å, 4 Pt at 3.33 Å and 4 Sr at 3.52 Å", "Sn1 and Sn2": "4 Pt at 2.69 Å, 4 Sn at 3.33 Å and 4 Sr at 3.59 Å", "Sn3": "3 Pt (1 at 2.64 and 2 at 2.72 Å), 2 Au at 2.72 Å and 4 Sr at 3.55 Å [1 more Sr at 3.98 Å]"}, "lowest_mixture_of_other_formulas": [{"formula": "SrPt2Sn2", "space_group": "P2_1/m", "share_of_atoms": 0.5, "formation_energy_eV_per_atom": -0.862, "structure_is_from": "OQMD"}, {"formula": "SrPtAuSn2", "space_group": "P4/nmm", "share_of_atoms": 0.5, "formation_energy_eV_per_atom": -0.747, "structure_is_by_analogy": true}], "energy_above_that_mixture_meV_per_atom": 13}, "structure": {"cell": {"a": 4.706, "c": 10.65}, "sites": [["Sr", "2g", 0, 0.5, 0.2452], ["Pt", "1a", 0, 0, 0], ["Pt", "2g", 0, 0.5, 0.6231], ["Au", "1b", 0.5, 0.5, 0], ["Sn", "1c", 0.5, 0.5, 0.5], ["Sn", "1d", 0, 0, 0.5], ["Sn", "2g", 0, 0.5, 0.8715]], "relaxed_in": "r²SCAN", "before_relaxation": {"source": "a calculated one from the Alexandria database", "space_group": "P-4m2", "cell": {"a": 4.71, "c": 10.87}, "sites": [["Sr", "2g", 0, 0.5, 0.2456], ["Pt", "1a", 0, 0, 0], ["Pt", "2g", 0, 0.5, 0.6256], ["Au", "1b", 0.5, 0.5, 0], ["Sn", "1c", 0.5, 0.5, 0.5], ["Sn", "1d", 0, 0, 0.5], ["Sn", "2g", 0, 0.5, 0.8708]]}}, "notes_on_the_results": {"notes": ["No lower state came from starting with parallel spins."]}, "run_times": {"relaxation_and_ground_state": ["The learned potential PET-MAD, first guess at the structure, which DFT may not use (10 atoms): 22 s on 4 vCPUs (AMD EPYC).", "Our DFT code, r²SCAN single point, 5 runs (10 atoms): from 10 s (128 k-points, light settings) to 31 s (384 k-points) on 4 vCPUs (AMD EPYC), summing to 1.7 min.", "Our DFT code, r²SCAN relaxation (10 atoms, 192 k-points, 5 steps): 11 s on 16 vCPUs (AMD EPYC).", "Our DFT code, r²SCAN single point with band energies (10 atoms, 196 k-points, bands at 121 k-points): 19 s on 16 vCPUs (AMD EPYC).", "Our DFT code, r²SCAN single point with density of states (10 atoms, 72 k-points, 576-point k-mesh for the density of states): 28 s on 4 vCPUs (AMD EPYC).", "Our DFT code, r²SCAN+SOC single point with density of states (10 atoms, 72 k-points, 576-point k-mesh for the density of states): 32 s on 16 vCPUs (AMD EPYC).", "Together these used 27 vCPU-minutes."]}}